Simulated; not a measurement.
{"material": "amorphous B₀.₈Sc₀.₂O₁.₅ on Ge", "family": "amorphous insulators on silicon, germanium and other cubic channels", "design": {"channel": "Ge", "host": "B", "guest": "Sc", "share": 0.2, "nitrogen": 0}, "what": "one cell of amorphous B₀.₈Sc₀.₂O₁.₅", "formula": "Sc10B40O75", "method": "Quenched from the melt with the learned potential PET-MAD, which also gave the vibrations, and relaxed with its cell in r²SCAN (our DFT code). The gap with vibrations is from one snapshot, so its difference from the gap at rest is noisy. A gap is at Γ. It passes over one filled level for every 20 anions, and up to as many empty ones that are spread over fewer than ten atoms. The optical permittivity is from r²SCAN in VASP.", "check_against_measurements": {"summary": "This method failed its check, against internal photoemission from one group on 12 channels and photoemission from seven groups on silicon. Between channels, a change in the insulator's conduction edge over the channel's valence edge was 0.68 eV off (root mean square), where 0.5 was allowed and predicting no change gives 0.70. A change of insulator was 0.69 eV off for electrons, against 0.64, and 0.87 for holes, against 0.92. Without silica, both were about twice as far off as predicting no change. Against internal photoemission, the conduction edges of insulators other than silica lay 0.5 eV too low on silicon, on average, and 0.5 eV too high on germanium. Barriers for holes were 0.7 eV too high on average, and Al₂O₃'s and HfO₂'s on silicon 0.9 to 2.3 eV too high. Nine of the alloy channels weren't compared, SiGe among them. The channel's gap, which the barrier for electrons subtracts, is unchecked, as are the density, the permittivity and the bonds.", "properties": {}}, "caveats": ["By our own rule, a cell is partly crystallised if its cations' strongest Bragg peak is over half a perfect crystal's. Glassy ones have 0.15 to 0.4 of it, and some lie between.", "The hybrid's gaps of these glasses can miss those of real films by about 2 eV either way. Silica's is 9.9 eV against a measured 8.9 (Afanas'ev and Stesmans, 2000)."], "quench_ps": 14.1, "partly_crystallised": false, "density_g_cm3": 1.977, "optical_permittivity_zz": 2.306, "gap_ev": {"r2scan": 5.241, "hse06": 6.659, "dielectric_dependent_pbe0": 8.894, "dielectric_dependent_pbe0_with_vibrations": 8.96}, "cations": {"B": {"anions_around": 3.0, "median_bond_angstrom": 1.37}, "Sc": {"anions_around": 6.1, "median_bond_angstrom": 2.129}}, "largest_force_left_ev_angstrom": 0.045, "structure_from_learned_potential": {"lattice_angstrom": [[12.122, 0.0, 0.0], [0.0, 12.122, 0.0], [0.0, 0.0, 12.122]], "sites_fractional": [["B", 0.6074, 0.0605, 0.0208], ["O", 0.654, 0.3597, 0.4341], ["O", 0.9421, 0.5837, 0.2496], ["O", 0.5436, 0.7, 0.5387], ["B", 0.5326, 0.9148, 0.9043], ["B", 0.5981, 0.5155, 0.0112], ["O", 0.3926, 0.3917, 0.1637], ["Sc", 0.3225, 0.5237, 0.909], ["B", 0.2539, 0.6516, 0.36], ["B", 0.9027, 0.1825, 0.4553], ["B", 0.5121, 0.1872, 0.1432], ["O", 0.9653, 0.2251, 0.1475], ["O", 0.9007, 0.0121, 0.8557], ["O", 0.1411, 0.1024, 0.5084], ["O", 0.956, 0.9533, 0.4441], ["B", 0.8168, 0.9368, 0.8387], ["B", 0.2841, 0.1114, 0.7298], ["O", 0.9481, 0.5345, 0.5737], ["B", 0.4272, 0.9624, 0.4487], ["B", 0.1016, 0.6261, 0.7944], ["O", 0.7632, 0.2931, 0.7957], ["B", 0.1339, 0.8832, 0.209], ["O", 0.0805, 0.413, 0.3884], ["O", 0.0493, 0.8973, 0.2837], ["O", 0.1056, 0.8541, 0.1045], ["O", 0.0684, 0.7098, 0.5028], ["O", 0.8198, 0.3996, 0.6462], ["Sc", 0.9392, 0.6994, 0.6116], ["O", 0.242, 0.8953, 0.2323], ["O", 0.789, 0.8592, 0.9141], ["Sc", 0.3356, 0.2661, 0.3156], ["O", 0.967, 0.4127, 0.1611], ["O", 0.1688, 0.5751, 0.3666], ["B", 0.1658, 0.7769, 0.5055], ["O", 0.5161, 0.2908, 0.777], ["O", 0.4752, 0.436, 0.4321], ["O", 0.4613, 0.6597, 0.1471], ["O", 0.5256, 0.1828, 0.6138], ["O", 0.5788, 0.1004, 0.1244], ["B", 0.397, 0.2876, 0.8051], ["B", 0.7371, 0.8565, 0.6745], ["O", 0.6926, 0.7874, 0.4431], ["O", 0.495, 0.4672, 0.0144], ["Sc", 0.4847, 0.9485, 0.6654], ["B", 0.8454, 0.3171, 0.7227], ["B", 0.3399, 0.893, 0.2854], ["Sc", 0.9903, 0.5831, 0.4056], ["B", 0.8274, 0.8213, 0.0131], ["B", 0.9124, 0.514, 0.1731], ["B", 0.5711, 0.6715, 0.1316], ["O", 0.0284, 0.1335, 0.9201], ["O", 0.1794, 0.5699, 0.8324], ["O", 0.9371, 0.7934, 0.028], ["O", 0.6607, 0.1261, 0.9482], ["O", 0.7592, 0.9449, 0.7424], ["O", 0.4975, 0.8065, 0.9082], ["B", 0.4447, 0.7472, 0.8261], ["O", 0.1811, 0.1943, 0.3368], ["O", 0.5294, 0.2833, 0.0709], ["B", 0.3729, 0.4767, 0.4659], ["B", 0.1138, 0.1585, 0.421], ["O", 0.8219, 0.5258, 0.1013], ["O", 0.3554, 0.3745, 0.8543], ["O", 0.9429, 0.2651, 0.7182], ["O", 0.5222, 0.9794, 0.8149], ["B", 0.9694, 0.0466, 0.9475], ["B", 0.9196, 0.3163, 0.1124], ["O", 0.5744, 0.9552, 0.0018], ["B", 0.4739, 0.1536, 0.514], ["B", 0.0487, 0.9119, 0.3948], ["O", 0.4139, 0.8105, 0.2635], ["O", 0.2121, 0.3587, 0.2024], ["O", 0.8031, 0.7809, 0.2839], ["O", 0.4103, 0.2184, 0.4545], ["Sc", 0.3817, 0.7211, 0.5745], ["O", 0.3264, 0.6333, 0.277], ["Sc", 0.0679, 0.2973, 0.2586], ["O", 0.3517, 0.5586, 0.5326], ["B", 0.7833, 0.4388, 0.0432], ["B", 0.0054, 0.8769, 0.0581], ["O", 0.7537, 0.8088, 0.0944], ["Sc", 0.1801, 0.9712, 0.6075], ["Sc", 0.0086, 0.1246, 0.7572], ["O", 0.3729, 0.9779, 0.3519], ["O", 0.0056, 0.9808, 0.6386], ["B", 0.9564, 0.0114, 0.543], ["O", 0.4341, 0.1877, 0.2187], ["B", 0.5347, 0.2837, 0.6613], ["B", 0.6234, 0.7731, 0.5312], ["O", 0.14, 0.89, 0.458], ["B", 0.7653, 0.3439, 0.4415], ["O", 0.0006, 0.1956, 0.397], ["B", 0.2797, 0.4199, 0.1362], ["O", 0.975, 0.9849, 0.0414], ["O", 0.864, 0.691, 0.4468], ["O", 0.0216, 0.6816, 0.7588], ["O", 0.81, 0.2419, 0.4282], ["B", 0.786, 0.7507, 0.3933], ["O", 0.4096, 0.6438, 0.8489], ["O", 0.6848, 0.4439, 0.9827], ["B", 0.401, 0.7047, 0.2304], ["O", 0.4957, 0.0426, 0.4951], ["O", 0.2571, 0.4887, 0.0554], ["O", 0.6339, 0.7178, 0.2111], ["O", 0.8359, 0.4338, 0.4559], ["B", 0.5611, 0.3921, 0.4898], ["O", 0.8284, 0.3352, 0.0444], ["O", 0.4157, 0.8759, 0.516], ["O", 0.8953, 0.1087, 0.5398], ["B", 0.8707, 0.4553, 0.5639], ["O", 0.6201, 0.6182, 0.0427], ["O", 0.2576, 0.7364, 0.4303], ["B", 0.7343, 0.769, 0.1977], ["O", 0.1725, 0.0982, 0.7362], ["O", 0.808, 0.7734, 0.6629], ["O", 0.2837, 0.4187, 0.4103], ["O", 0.3424, 0.1949, 0.7771], ["B", 0.4708, 0.3791, 0.0849], ["O", 0.5524, 0.3773, 0.6033], ["Sc", 0.6508, 0.2749, 0.9003], ["B", 0.1792, 0.4631, 0.3884], ["O", 0.3338, 0.0313, 0.6663], ["O", 0.4292, 0.7939, 0.7227], ["O", 0.2159, 0.8008, 0.6094], ["O", 0.6373, 0.8585, 0.6161]]}, "structure_after_r2scan": {"lattice_angstrom": [[11.929, 0.086, -0.259], [0.086, 12.509, 0.196], [-0.259, 0.196, 11.726]], "sites_fractional": [["B", 0.6041, 0.0504, 0.0339], ["O", 0.6574, 0.3433, 0.4494], ["O", 0.9391, 0.5824, 0.2389], ["O", 0.5194, 0.7454, 0.4922], ["B", 0.5534, 0.8987, 0.9159], ["B", 0.587, 0.508, 0.0027], ["O", 0.3855, 0.3799, 0.1642], ["Sc", 0.3285, 0.5206, 0.8997], ["B", 0.2538, 0.6572, 0.3554], ["B", 0.9175, 0.1792, 0.4794], ["B", 0.5116, 0.1848, 0.1565], ["O", 0.9588, 0.2246, 0.1633], ["O", 0.8892, 0.0265, 0.8436], ["O", 0.1619, 0.0856, 0.5132], ["O", 0.9492, 0.9562, 0.4546], ["B", 0.8204, 0.9439, 0.8125], ["B", 0.2884, 0.1063, 0.7554], ["O", 0.9426, 0.5422, 0.5719], ["B", 0.4137, 0.9689, 0.4514], ["B", 0.1051, 0.6349, 0.782], ["O", 0.7695, 0.2831, 0.8022], ["B", 0.127, 0.9087, 0.2159], ["O", 0.0847, 0.4223, 0.3954], ["O", 0.0366, 0.9134, 0.2853], ["O", 0.1072, 0.8763, 0.1079], ["O", 0.0638, 0.7086, 0.4968], ["O", 0.8287, 0.419, 0.6755], ["Sc", 0.93, 0.7026, 0.6021], ["O", 0.2298, 0.9387, 0.256], ["O", 0.8012, 0.8584, 0.8819], ["Sc", 0.3419, 0.2785, 0.325], ["O", 0.9478, 0.4052, 0.1791], ["O", 0.171, 0.5802, 0.364], ["B", 0.1605, 0.774, 0.5062], ["O", 0.5221, 0.2743, 0.7967], ["O", 0.4846, 0.4375, 0.4423], ["O", 0.443, 0.663, 0.1211], ["O", 0.5354, 0.1706, 0.6307], ["O", 0.5568, 0.0908, 0.1297], ["B", 0.3998, 0.2829, 0.8154], ["B", 0.7361, 0.8651, 0.6468], ["O", 0.6915, 0.7996, 0.414], ["O", 0.4855, 0.4592, 0.0176], ["Sc", 0.4903, 0.9461, 0.672], ["B", 0.8502, 0.3196, 0.7318], ["B", 0.337, 0.9013, 0.2689], ["Sc", 0.9908, 0.5869, 0.4014], ["B", 0.8344, 0.815, 0.9865], ["B", 0.9051, 0.51, 0.1685], ["B", 0.5542, 0.6729, 0.105], ["O", 0.0215, 0.1335, 0.9225], ["O", 0.1887, 0.5771, 0.8101], ["O", 0.9461, 0.8003, 0.0203], ["O", 0.667, 0.1135, 0.9672], ["O", 0.7706, 0.953, 0.7058], ["O", 0.5106, 0.7958, 0.9205], ["B", 0.4597, 0.7402, 0.8313], ["O", 0.1909, 0.2037, 0.3517], ["O", 0.5321, 0.2791, 0.0807], ["B", 0.3832, 0.4843, 0.4712], ["B", 0.1291, 0.1562, 0.4346], ["O", 0.8202, 0.5218, 0.0822], ["O", 0.3604, 0.3769, 0.8422], ["O", 0.9461, 0.2669, 0.7125], ["O", 0.5644, 0.9543, 0.8175], ["B", 0.9561, 0.0523, 0.9443], ["B", 0.9073, 0.3121, 0.1256], ["O", 0.5789, 0.9451, 0.0184], ["B", 0.4741, 0.1519, 0.5283], ["B", 0.0401, 0.9166, 0.4011], ["O", 0.3762, 0.8182, 0.2091], ["O", 0.2025, 0.3661, 0.2048], ["O", 0.799, 0.7756, 0.2531], ["O", 0.411, 0.2262, 0.474], ["Sc", 0.3764, 0.7282, 0.5721], ["O", 0.3269, 0.6416, 0.2721], ["Sc", 0.0672, 0.302, 0.2743], ["O", 0.3666, 0.5682, 0.5324], ["B", 0.7752, 0.4358, 0.0334], ["B", 0.0017, 0.8873, 0.0564], ["O", 0.7519, 0.7829, 0.053], ["Sc", 0.2018, 0.9576, 0.618], ["Sc", 0.0109, 0.1247, 0.7515], ["O", 0.4095, 0.9565, 0.3381], ["O", 0.0241, 0.9616, 0.6533], ["B", 0.967, 0.0012, 0.5605], ["O", 0.4485, 0.1949, 0.2451], ["B", 0.5421, 0.2682, 0.6791], ["B", 0.6134, 0.7993, 0.4947], ["O", 0.1332, 0.8854, 0.4659], ["B", 0.7708, 0.3297, 0.4605], ["O", 0.0129, 0.1981, 0.4193], ["B", 0.2713, 0.4164, 0.1312], ["O", 0.9538, 0.9873, 0.0401], ["O", 0.8565, 0.6905, 0.4302], ["O", 0.0175, 0.6891, 0.7567], ["O", 0.8183, 0.2309, 0.4511], ["B", 0.7815, 0.7532, 0.3676], ["O", 0.4236, 0.6393, 0.8508], ["O", 0.6735, 0.4394, 0.971], ["B", 0.3835, 0.7113, 0.2031], ["O", 0.4843, 0.0453, 0.5012], ["O", 0.2511, 0.482, 0.043], ["O", 0.6196, 0.727, 0.1801], ["O", 0.8398, 0.4164, 0.4734], ["B", 0.5659, 0.3803, 0.5033], ["O", 0.8153, 0.3313, 0.0475], ["O", 0.3662, 0.9052, 0.5311], ["O", 0.9206, 0.1041, 0.5677], ["B", 0.8725, 0.4584, 0.5779], ["O", 0.6076, 0.6077, 0.0291], ["O", 0.2525, 0.7411, 0.4233], ["B", 0.7264, 0.7624, 0.1634], ["O", 0.1759, 0.095, 0.7459], ["O", 0.7969, 0.7757, 0.6458], ["O", 0.2907, 0.429, 0.4159], ["O", 0.3402, 0.193, 0.8019], ["B", 0.4679, 0.3704, 0.0886], ["O", 0.5563, 0.3607, 0.6191], ["Sc", 0.667, 0.2609, 0.9186], ["B", 0.1835, 0.472, 0.3913], ["O", 0.3457, 0.0234, 0.7098], ["O", 0.4449, 0.7895, 0.7234], ["O", 0.215, 0.7834, 0.6165], ["O", 0.6333, 0.8742, 0.5851]]}, "run_times": ["r²SCAN and HSE06 on the channel's crystal in our DFT code (8 atoms): 44 s on 16 vCPUs (Intel Xeon).", "melt, quench and vibrations of the glass with PET-MAD, 6 runs (125 atoms): 2,431 to 2,560 s each on 4 vCPUs (AMD EPYC).", "r²SCAN relaxation of the glass in our DFT code, 6 runs (125 atoms): 290 to 943 s each on 16 vCPUs (AMD EPYC).", "levels of the glass in our DFT code, once with HSE06 and twice with dielectric-dependent PBE0, 6 runs (125 atoms): 259 to 428 s each on 16 vCPUs (AMD EPYC, Intel Xeon).", "melt and quench of the insulator on the channel with PET-MAD, 10 runs (254 atoms): 659 to 2,481 s each on 16 vCPUs (AMD EPYC, Intel Xeon).", "r²SCAN relaxation of the stack in our DFT code, 10 runs (254 atoms): 330 to 753 s each on 16 vCPUs (AMD EPYC, Intel Xeon)."]}